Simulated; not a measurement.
{"formula": "Ta3B4", "space_group": "Immm", "property": "orbital make-up of the electronic states", "method": {"name": "r²SCAN, with Löwdin's projections of the states", "program": "our DFT code", "known_error": "In our tests on 61 crystals, our DFT code and VASP agreed within 0.05 eV on a centre and 1 point on a share nine times in ten, but another choice of orbitals often changes a share by 10 to 60% of itself, and typically moves a centre by 0.1 eV, or by 0.3 for an early metal's d and 0.7 for a metal's p."}, "notes": ["Our DFT code projects the states on free atoms' orbitals, made orthogonal by Löwdin's method, and our own script averages over energy, so counts and shares are approximate.", "A shell's centre is the mean energy of the middle 80% of its filled states, over all its element's atoms, and its marks are the means around their 10% and 90% points. Its count includes its share of the bonds, so a formally empty shell has one too.", "Energies are from the Fermi level, and states are counted down to −17 eV. A shell may have gaps between its marks, so its centre is a mean and needn't be a level. Weight in a distant band can pull a mark far out, and the centre too.", "Densities of states are of both spins, and are converged to about 5%, except beside narrow peaks and in dips. Those at the Fermi level are averaged over about 0.1 eV, so beside a steep edge they take in its tail.", "The rest of the states lies in shells that aren't named, such as most elements' outer s, or in no orbital, as between the atoms. Most metals' empty p shells aren't projected on, so their neighbours' counts and shares take in part of that weight.", "These states are calculated without spin–orbit coupling, which would split Ta 5d."], "structure": {"cell": {"a": 3.134, "b": 3.288, "c": 13.997}, "sites": [["Ta", "2a", 0, 0, 0], ["Ta", "4j", 0.5, 0, 0.1851], ["B", "4i", 0, 0, 0.4359], ["B", "4j", 0.5, 0, 0.3663]], "relaxed_in": "r²SCAN", "starting_structure": "a measured one from the Crystallography Open Database"}, "values": {"filled_shells": {"Ta 5d": {"electrons_per_atom": 4.0, "centre_eV": -4.14, "lower_mark_eV": -9.0, "upper_mark_eV": -1.2}, "B 2p": {"electrons_per_atom": 2.5, "centre_eV": -5.86, "lower_mark_eV": -10.4, "upper_mark_eV": -3.0}}, "states_at_the_fermi_level_per_eV_per_atom": 0.24, "mean_states_per_eV_per_atom_in_ranges_from_the_fermi_level": {"−1.5 to 0 eV": 0.17, "−0.3 to 0 eV": 0.24, "0 to 0.3 eV": 0.28, "0 to 1.5 eV": 0.32}, "shares_at_the_fermi_level_percent": {"Ta 5d": 80, "B 2p": 16, "the rest": 3}, "states_at_the_fermi_level_per_eV_per_atom_of_its_element": {"Ta 5d": 0.46, "B 2p": 0.07}}, "ground_state": {"method": "r²SCAN", "program": "our DFT code", "energy_above_hull_meV_per_atom": 0, "magnetic_order": "none"}, "notes_on_the_results": {"notes": ["Within 1.5 eV of the Fermi level the density of states, per eV and atom and averaged over about 0.1 eV, is highest (0.39) at +1.30 eV. Within 1.5 eV of the Fermi level it is lowest (0.085) at −0.95 eV."]}, "run_times": {"this_property": ["Our DFT code, r²SCAN single point with density of states (7 atoms, 12×12×12 k-mesh, 21×21×21 k-mesh for the density of states): 30 s on 16 vCPUs (AMD EPYC)."]}}